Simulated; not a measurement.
{"formula": "Ta3W", "space_group": "Immm", "property": "plasma frequency and Fermi velocity", "method": {"name": "r²SCAN", "program": "The DFT code and BoltzTraP2 26.3.1", "known_error": "In our tests on 28 metals, its plasma frequencies missed the measured ones by 13% in the median and were mostly too high, most of all in the magnets Fe and FeSn, at 1.7 and 2.6 times the measured."}, "notes": ["BoltzTraP2 interpolated the bands from 8736 irreducible k-points. The sums over the Fermi surface are at 300 K, without spin–orbit coupling. The plasma frequency is Drude's, unscreened. All electrons are taken to have one mean free path λ, which isn't calculated. Correlations that make electrons heavier are left out."], "structure": {"cell": {"a": 3.258, "b": 4.622, "c": 9.263}, "sites": [["Ta", "2a", 0, 0, 0], ["Ta", "4j", 0.5, 0, 0.2593], ["W", "2c", 0.5, 0.5, 0]], "relaxed_in": "r²SCAN", "starting_structure": "a calculated one from the Alexandria database"}, "values": {"plasma_frequency_eV": 6.75, "rms_fermi_velocity_1e5_m_per_s": 5.96, "resistivity_times_mean_free_path_1e-16_ohm_m2": 6.79, "lowest_plasma_frequency_eV": 5.45, "highest_plasma_frequency_eV": 7.86, "resistivity_times_mean_free_path_along_best_axis_1e-16_ohm_m2": 4.89, "resistivity_times_mean_free_path_along_worst_axis_1e-16_ohm_m2": 9.9}, "ground_state": {"method": "r²SCAN", "program": "dft", "energy_above_hull_meV_per_atom": 0, "magnetic_order": "none"}, "notes_on_the_results": {"notes": ["The plasma frequency is 7.86 eV along a, 6.73 along b and 5.45 along c, with a root mean square of 6.75.", "The resistivity times λ is 4.89 × 10⁻¹⁶ Ω m² along a, 7.35 along b and 9.90 along c, with a harmonic mean of 6.79."]}, "run_times": {"this_property": ["r²SCAN single point with band energies, 6 runs (4 atoms, 648 k-points): from 10 s (bands at 171 k-points) to 15 s (bands at 320 k-points) on 4 vCPUs (AMD EPYC), summing to 72 s.", "r²SCAN single point with band energies, 7 runs (4 atoms, 648 k-points): from 7 s (bands at 1,173 k-points) to 13 s (bands at 2,184 k-points) on 16 vCPUs (AMD EPYC), summing to 74 s.", "BoltzTraP2, band interpolation and Boltzmann transport, 4 runs (4 atoms, 5 bands): from 10 s (171 irreducible k-points) to 47 s (3,112 irreducible k-points) on 4 vCPUs (AMD EPYC), summing to 82 s.", "BoltzTraP2, band interpolation and Boltzmann transport (4 atoms, 5 bands, 8,736 irreducible k-points): 4.5 min on 32 vCPUs (Intel Xeon).", "Together these used 2.9 vCPU-hours."]}}